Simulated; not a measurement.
{"formula": "La4AuIn3", "space_group": "P4/mmm", "property": "plasma frequency and Fermi velocity", "method": {"name": "r²SCAN", "program": "The DFT code and BoltzTraP2 26.3.1", "known_error": "In our tests on 28 metals, its plasma frequencies missed the measured ones by 13% in the median and were mostly too high, most of all in the magnets Fe and FeSn, at 1.7 and 2.6 times the measured."}, "notes": ["BoltzTraP2 interpolated the bands from 225 irreducible k-points. The sums over the Fermi surface are at 300 K, without spin–orbit coupling. The plasma frequency is Drude's, unscreened. All electrons are taken to have one mean free path λ, which isn't calculated. Correlations that make electrons heavier are left out.", "These are the figures of the magnetic order that is given, and can change much with that order."], "caution": "The crystal's structure or ground state is in some doubt; see the notes after the results.", "values": {"plasma_frequency_eV": 3.46, "rms_fermi_velocity_1e5_m_per_s": 4.03, "resistivity_times_mean_free_path_1e-16_ohm_m2": 20.4, "lowest_plasma_frequency_eV": 3.35, "highest_plasma_frequency_eV": 3.67, "resistivity_times_mean_free_path_along_best_axis_1e-16_ohm_m2": 18.1, "resistivity_times_mean_free_path_along_worst_axis_1e-16_ohm_m2": 21.8, "spin_polarisation_of_current_percent": -5}, "structure": {"cell": {"a": 3.749, "c": 17}, "sites": [["La", "2g", 0, 0, 0.1111], ["La", "2g", 0, 0, 0.3702], ["Au", "1c", 0.5, 0.5, 0], ["In", "1d", 0.5, 0.5, 0.5], ["In", "2h", 0.5, 0.5, 0.2403]], "relaxed_in": "r²SCAN", "starting_structure": "a calculated one from the Alexandria database"}, "ground_state": {"method": "r²SCAN", "program": "dft", "energy_above_hull_meV_per_atom": 37, "magnetic_order": "ferromagnetic", "kind_of_order_is_decided_in_this_method": false}, "notes_on_the_results": {"notes": ["The plasma frequency is 3.35 eV in the ab plane and 3.67 along c, with a root mean square of 3.46.", "The resistivity times λ is 21.8 × 10⁻¹⁶ Ω m² in the ab plane and 18.1 along c, with a harmonic mean of 20.4.", "The mean plasma frequency is 2.38 eV for the majority spin and 2.51 eV for the minority spin, which add in squares. In these sums the two spins have 0.52 and 0.33 states per eV and atom, with root-mean-square velocities of 3.55 and 4.68 × 10⁵ m/s. With one relaxation time, the current's spin polarisation is 5%, in favour of the minority spin.", "The remaining notes are on the crystal's structure and ground state.", "The magnetic order is undecided, since the lowest states are too close to rank with confidence. DFT often gives a metal weak moments that the real one lacks, so this one's may not be real.", "The moments vanish in a run with spin–orbit coupling, so the magnetic order that is given may exist only without it."]}, "run_times": {"this_property": ["r²SCAN single point with band energies, 5 runs (8 atoms, 507 k-points, spin-polarised): from 22 s (bands at 45 k-points) to 41 s (bands at 320 k-points) on 16 vCPUs, summing to 2.9 min.", "BoltzTraP2, band interpolation and Boltzmann transport, 3 runs (8 atoms, 18 bands): from 8 s (45 irreducible k-points) to 11 s (225 irreducible k-points) on 4 vCPUs (Intel Xeon), summing to 29 s.", "Together these used 48 vCPU-minutes."]}}